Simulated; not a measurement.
{"formula": "CsCuHgCl4", "space_group": "P2_1/m", "property": "relaxed structure and formation energy", "method": {"name": "r²SCAN+rVV10", "program": "dft"}, "notes": ["The values with spin–orbit coupling rest on a further run, with no atom moved. All the others leave it out.", "The hull is built from a list of measured and predicted phases of these elements, in the same method. Most of those were relaxed by a learned potential and then loosely by DFT, which in a few left the potential's cell as it was.", "In our tests the cohesive energies of 22 transition metals missed by 0.4 eV per atom on average, and a compound carries its elements' errors in proportion.", "A label such as Cl1 counts that element's sites, in the structure's order.", "The formation energy is relative to bcc Cs, fcc Cu, solid Hg and Cl₂ molecules.", "Our list of phases has no other structure of this formula, so none was compared.", "r²SCAN binds monovalent Cu in halides too weakly against divalent Cu and the metal, by 0.3 to 0.5 eV for each Cu atom in our tests against measurement. So it makes the real CuCl, CuBr and CuI unstable, and halides with less Cu too stable.", "r²SCAN+rVV10 puts Cu's and Ag's filled d levels too high, so such a compound's gap is typically 1 to 2 eV too narrow, and can close."], "caution": "Some of these results are doubtful; see the notes after them.", "structure": {"cell": {"a": 5.747, "b": 7.327, "c": 9.129, "beta": 105.63}, "sites": [["Cs", "2e", 0.2273, 0.25, 0.4184], ["Cu", "2e", 0.2073, 0.25, 0.8109], ["Hg", "2e", 0.6533, 0.25, 0.9377], ["Cl", "2e", 0.0881, 0.25, 0.0396], ["Cl", "2e", 0.8175, 0.25, 0.6473], ["Cl", "4f", 0.3519, 0.5274, 0.7793]], "relaxed_in": "r²SCAN+rVV10", "before_relaxation": {"source": "a calculated one from the Alexandria database", "space_group": "P2_1/m", "cell": {"a": 5.842, "b": 7.773, "c": 9.864, "beta": 106.16}, "sites": [["Cs", "2e", 0.2162, 0.25, 0.3837], ["Cu", "2e", 0.228, 0.25, 0.7786], ["Hg", "2e", 0.6727, 0.25, 0.8801], ["Cl", "2e", 0.0863, 0.25, 0.012], ["Cl", "2e", 0.8277, 0.25, 0.6294], ["Cl", "4f", 0.3438, 0.5211, 0.7721]]}}, "values": {"formation_energy_eV_per_atom": -1.239, "energy_above_hull_meV_per_atom": 32, "cohesive_energy_eV_per_atom": 2.8, "band_gap_eV": 1.31, "gap_is_direct": false, "least_direct_gap_eV": 1.33, "density_g_per_cm3": 4.83, "volume_Å3_per_atom": 26.44, "magnetic_order": "none", "formation_energy_with_spin_orbit_eV_per_atom": -1.235, "band_gap_with_spin_orbit_eV": 1.28, "least_direct_gap_with_spin_orbit_eV": 1.3, "dimensions_of_bonding": 3, "is_polar": false, "nearest_neighbours_Å": {"Cu–Cl": 2.24, "Hg–Cl": 2.42, "Cs–Cl": 3.33}, "neighbours": {"Cs": "11 Cl at 3.33 to 3.77 Å and 1 Cu at 3.62 Å", "Cu": "4 Cl (2 at 2.24, 1 at 2.33 and 1 at 2.37 Å) and 1 Hg at 2.51 Å [CuCl₄, with angles of 96, 104, 109 and 130°]", "Hg": "6 Cl (1 at 2.42 and 5 at 2.81 to 3.06 Å) and 1 Cu at 2.51 Å [distorted HgCl₆ trigonal prism; 1 more Cl at 3.61 Å]", "Cl1": "1 Cu at 2.37 Å, 1 Hg at 2.42 Å (Cu–Cl–Hg 100°) and 1 Cs at 3.33 Å", "Cl2": "1 Cu at 2.33 Å, 1 Hg at 3.04 Å (Cu–Cl–Hg 85°) and 4 Cs (1 at 3.47, 1 at 3.54 and 2 at 3.71 Å)", "Cl3": "1 Cu at 2.24 Å, 2 Hg at 2.81 and 3.06 Å and 3 Cs (1 at 3.71, 1 at 3.76 and 1 at 3.77 Å)"}, "lowest_mixture_of_other_formulas": [{"formula": "Cs2CuHgCl6", "space_group": "I4/mmm", "share_of_atoms": 0.571, "formation_energy_eV_per_atom": -1.504, "structure_is_from": "Alexandria"}, {"formula": "HgCl", "space_group": "I4/mmm", "share_of_atoms": 0.171, "formation_energy_eV_per_atom": -0.738, "structure_is_from": "the Materials Project"}, {"formula": "CsCu4Cl7", "space_group": "Pmn2_1", "share_of_atoms": 0.171, "formation_energy_eV_per_atom": -1.042, "structure_is_from": "Alexandria"}, {"formula": "CsCu2Cl3", "space_group": "P-1", "share_of_atoms": 0.086, "formation_energy_eV_per_atom": -1.24, "structure_is_by_analogy": true}], "energy_above_that_mixture_meV_per_atom": 32}, "notes_on_the_results": {"notes": ["DFT reaches this structure both by itself and after a learned potential has taken the relaxation's first steps. No distortion of lower symmetry was looked for, except any that an order of spins or orbitals brings, so the crystal may be unstable against one.", "The crystal's relaxation moved far from the starting structure.", "Through its 4 Cl, Cu shares edges with 2 Hg, and corners with 2 Hg. Through its 6 Cl, Hg shares edges with 2 Cu and 2 Hg, and corners with 2 Cu. That count leaves out Cs.", "The CsCu₂Cl₃ in the mixture lies 31 meV per atom below a measured form, which is in space group Cmcm (COD 7246301).", "No moments survive from a start with parallel spins.", "The band gap is indirect, from a point near k = (0, 0.13, 0.5) to Γ. The least direct gap lies at Γ. Here k is in the reciprocal axes of the conventional cell."], "on_the_method": {"known_error": "On compounds with a large volume per atom in our tests, it missed measured formation enthalpies by 0.06 eV per atom and volumes by 1.7% on average. Its competing phases and elements may have used any of our builds. Put on one zero, their energies agreed within 0.13 meV per atom in nine of ten, but about one magnetic run in fifty ended in another state."}}, "run_times": {"relaxation_and_ground_state": ["The learned potential PET-MAD, first guess at the structure, which DFT may not use (14 atoms): 22 s on 4 vCPUs (Intel Xeon).", "r²SCAN+rVV10 single point, 3 runs (14 atoms, 24 k-points): from 13 s to 40 s (spin-polarised) on 4 vCPUs (Intel Xeon), summing to 88 s.", "r²SCAN+rVV10 single point (14 atoms, 120 k-points): 11 s on 16 vCPUs (Intel Xeon).", "r²SCAN+rVV10 relaxation, 3 runs (14 atoms): from 4 s (24 k-points, 2 steps) to 13 s (16 k-points, 8 steps) on 16 vCPUs, summing to 30 s.", "r²SCAN+rVV10 single point with band energies (14 atoms, 24 k-points, bands at 77 k-points): 14 s on 16 vCPUs (Intel Xeon).", "r²SCAN+rVV10 single point with band energies (14 atoms, 24 k-points, bands at 13 k-points): 20 s on 4 vCPUs (Intel Xeon).", "r²SCAN+rVV10+SOC single point with band energies (14 atoms, 24 k-points, bands at 15 k-points): 21 s on 16 vCPUs (Intel Xeon).", "Together these used 29 vCPU-minutes."]}}